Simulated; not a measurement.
{"formula": "Fe2Pd2Pt5", "space_group": "C2/m", "property": "relaxed structure and formation energy", "method": {"name": "r²SCAN", "program": "our DFT code", "known_error": "On magnetic metals in our tests, it missed measured formation enthalpies by 0.08 eV per atom and volumes by 2% on average. Its competing phases and elements may have used any of our builds. Put on one zero, their energies agreed within 0.13 meV per atom in nine of ten, but about one magnetic run in fifty ended in another state."}, "notes": ["A learned potential took the relaxation's first steps, and DFT finished it. No distortion of lower symmetry was looked for, except any that an order of spins or orbitals brings, so the crystal may be unstable against one.", "The values with spin–orbit coupling rest on a further run, with no atom moved and the spins started along c. All the others leave it out. In our tests on six compounds, our DFT code and VASP differed by 0.01 eV per atom on average in the coupling's effect on the formation energy.", "The hull is built from a list of measured and predicted phases of these elements, in the same method. Most of those were relaxed by a learned potential and then loosely by DFT, which in a few left the potential's cell as it was.", "In our tests the cohesive energies of 22 transition metals missed by 0.4 eV per atom on average, and a compound carries its elements' errors in proportion.", "The states at the Fermi level are averaged over about 0.1 eV.", "A label such as Pt1 counts that element's sites, in the structure's order.", "The formation energy is relative to ferromagnetic bcc Fe, fcc Pd (ferromagnetic in r²SCAN, unlike the real metal; the moments lower that metal by about 10 meV per Pd atom) and fcc Pt.", "Our list of phases has no other structure of this formula, so none was compared.", "r²SCAN puts the magnetic metals Cr, Fe and Co too low in energy beside many of their compounds, so one that has been made can seem unstable, most of all where that element is among its competing phases. In our tests, the formation energies of CoSb, Co₂P, Zr₂Co, HfCo₂, FeGe, FeSi and Cr₃Si lay about 0.1 to 0.2 eV per atom above measured ones, but those of Pt's alloys with Cr or Fe (CrPt₃, FePt, FePt₃ and Fe₃Pt) lay about as far below.", "r²SCAN can give a metal moments that are too large, or that the real one lacks, and can choose the wrong order."], "structure": {"cell": {"a": 4.733, "b": 8.311, "c": 6.888, "beta": 102.38}, "sites": [["Fe", "4i", 0.2353, 0, 0.6673], ["Pd", "4g", 0, 0.3362, 0], ["Pt", "2a", 0, 0, 0], ["Pt", "8j", 0.2323, 0.3374, 0.6623]], "relaxed_in": "r²SCAN", "before_relaxation": {"source": "a calculated one from the Alexandria database", "space_group": "C2/m", "cell": {"a": 4.771, "b": 8.37, "c": 6.932, "beta": 102.58}, "sites": [["Fe", "4i", 0.2315, 0, 0.6664], ["Pd", "4g", 0, 0.3362, 0], ["Pt", "2a", 0, 0, 0], ["Pt", "8j", 0.2318, 0.3371, 0.6622]]}}, "values": {"formation_energy_eV_per_atom": -0.193, "energy_above_hull_meV_per_atom": 59, "cohesive_energy_eV_per_atom": 5.3, "band_gap_eV": 0.0, "states_at_fermi_level_per_eV_per_atom": 0.65, "unenhanced_sommerfeld_coefficient_mJ_per_K2_per_mol_of_atoms": 1.53, "density_g_per_cm3": 16.32, "volume_Å3_per_atom": 14.7, "magnetic_order": "ferromagnetic", "kind_of_order_is_decided_in_this_method": true, "net_moment_μB_per_formula_unit": 9.08, "formation_energy_with_spin_orbit_eV_per_atom": -0.181, "band_gap_with_spin_orbit_eV": 0.0, "states_at_fermi_level_with_spin_orbit_per_eV_per_atom": 0.68, "dimensions_of_bonding": 3, "is_polar": false, "nearest_neighbours_Å": {"Fe–Pt": 2.67, "Pd–Pd": 2.72, "Pd–Pt": 2.73}, "neighbours": {"Fe": "9 Pt at 2.67 to 2.80 Å, 2 Pd at 2.73 Å and 1 Fe at 2.84 Å [anticuboctahedron]", "Pd": "3 Pd (1 at 2.72 and 2 at 2.77 Å), 2 Fe at 2.73 Å and 7 Pt at 2.73 to 2.80 Å [cuboctahedron]", "Pt1": "6 Pd (4 at 2.73 and 2 at 2.79 Å), 4 Pt at 2.75 Å and 2 Fe at 2.75 Å [cuboctahedron]", "Pt2": "4 Fe at 2.67 to 2.80 Å, 6 Pt (2 at 2.70, 1 at 2.75 and 3 at 2.78 Å) and 2 Pd at 2.78 and 2.80 Å [anticuboctahedron]"}, "lowest_mixture_of_other_formulas": [{"formula": "FePt3", "space_group": "Pm-3m", "share_of_atoms": 0.622, "formation_energy_eV_per_atom": -0.297, "structure_is_from": "the Materials Project"}, {"formula": "FePd8", "space_group": "I4/mmm", "share_of_atoms": 0.2, "formation_energy_eV_per_atom": -0.104, "structure_is_from": "OQMD"}, {"formula": "FePdPt2", "space_group": "P4/mmm", "share_of_atoms": 0.178, "formation_energy_eV_per_atom": -0.261, "structure_is_by_analogy": true}], "energy_above_that_mixture_meV_per_atom": 59}, "run_times": {"relaxation_and_ground_state": ["The learned potential PET-OMat, first guess at the structure, which DFT may not use (9 atoms): 8 s on 4 vCPUs (Intel Xeon).", "Our DFT code, r²SCAN single point, 2 runs (9 atoms): 20 s (75 k-points, spin-polarised) and 29 s (375 k-points, light settings) on 4 vCPUs (Intel Xeon).", "Our DFT code, r²SCAN single point, 16 runs (spin-polarised): from 18 s (9 atoms, 375 k-points, light settings) to 72 s (18 atoms, 180 k-points, light settings) on 16 vCPUs (Intel Xeon), summing to 10 min.", "Our DFT code, r²SCAN relaxation, 3 runs (spin-polarised): from 23 s (9 atoms, 320 k-points, 5 steps) to 97 s (18 atoms, 192 k-points, 5 steps) on 16 vCPUs, summing to 3.0 min.", "Our DFT code, r²SCAN single point (9 atoms, 375 k-points, spin-polarised, light settings): 37 s on 16 vCPUs (Intel Xeon).", "Our DFT code, r²SCAN single point with band energies (9 atoms, 648 k-points, bands at 438 k-points, spin-polarised): 64 s on 16 vCPUs (Intel Xeon).", "Our DFT code, r²SCAN single point with density of states (9 atoms, 144 k-points, 1,152-point k-mesh for the density of states, spin-polarised): 21 s on 16 vCPUs (Intel Xeon).", "Our DFT code, r²SCAN+SOC single point with density of states (9 atoms, 144 k-points, 1,152-point k-mesh for the density of states): 54 s on 16 vCPUs (Intel Xeon).", "Together these used 4.3 vCPU-hours."]}}